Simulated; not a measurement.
{"formula": "Ag5F7", "space_group": "P-1", "property": "magnetic ground state among collinear orders", "method": {"name": "r²SCAN", "program": "dft", "known_error": "On insulators without a U in our tests, it told rightly whether a magnet has a net moment or is an antiferromagnet in 124 of 135, missed measured ordered moments by 0.4 μB on average, and gave an order to 9 of 22 that really have none. Its competing phases and elements may have used one too. Put on one zero, their energies agreed within 0.13 meV per atom in nine of ten, but about one magnetic run in fifty ended in another state."}, "notes": ["The moments are spins alone, and a site's is that within a sphere whose radius is about 0.4 of its atom's shortest bond.", "A label such as Ag1 counts that element's sites, in the structure's order."], "caution": "Some of these results are doubtful; see the notes after them.", "values": {"magnetic_order": "antiferromagnetic", "kind_of_order_is_decided_in_this_method": true, "net_moment_μB_per_formula_unit": 0.0, "site_moments_μB": {"Ag1": [0.45, -0.45], "Ag2": [0.25, -0.25], "F1": [0.11, -0.11], "F2": [0.05, -0.05], "F4": [0.09, -0.09]}, "list_of_orders": [{"order": "the ground state's order (spins opposed in all of the Ag2–Ag2 pairs at 3.35 Å, all at 3.47 Å, all of the Ag1–Ag2 pairs at 3.81 Å, none of the Ag2–Ag2 pairs at 4.37 Å and none at 5.09 Å)", "energy_meV_per_magnetic_atom": -10.2}, {"order": "spins opposed in all of the Ag2–Ag2 pairs at 3.35 Å, none at 3.47 Å, all of the Ag1–Ag2 pairs at 3.81 Å, none of the Ag2–Ag2 pairs at 4.37 Å and none at 5.09 Å", "energy_meV_per_magnetic_atom": -7.5}, {"order": "spins opposed in none of the Ag2–Ag2 pairs at 3.35 Å, none at 3.47 Å, all of the Ag1–Ag2 pairs at 3.81 Å, none of the Ag2–Ag2 pairs at 4.37 Å and none at 5.09 Å", "energy_meV_per_magnetic_atom": -7.3}, {"order": "parallel spins", "energy_meV_per_magnetic_atom": 0}, {"order": "spins opposed in 2/3 of the Ag2–Ag2 pairs at 3.35 Å, none at 3.47 Å, none of the Ag1–Ag2 pairs at 3.81 Å, all of the Ag2–Ag2 pairs at 4.37 Å and all at 5.09 Å", "energy_meV_per_magnetic_atom": 11.7}]}, "structure": {"cell": {"a": 3.348, "b": 5.68, "c": 9.579, "alpha": 104.77, "beta": 92.27, "gamma": 100.23}, "sites": [["Ag", "1a", 0, 0, 0], ["Ag", "2i", 0.14, 0.2248, 0.417], ["Ag", "2i", 0.3426, 0.5983, 0.1935], ["F", "1f", 0.5, 0, 0.5], ["F", "2i", -0.0376, 0.9387, 0.2097], ["F", "2i", 0.209, 0.4997, 0.6362], ["F", "2i", 0.2943, 0.6917, 0.9497]], "relaxed_in": "r²SCAN", "starting_structure": "a calculated one from the Alexandria database"}, "ground_state": {"method": "r²SCAN", "program": "dft", "energy_above_hull_meV_per_atom": 2}, "notes_on_the_results": {"notes": ["By their coarse meshes of k-points, the list's energies can be several meV off.", "Spins are opposed in all of the Ag1–Ag1 pairs at 3.35 Å and in all of the Ag2–Ag2 pairs at 3.35 Å. The pairs that F bridges at over 140° are Ag–F–Ag at 4.34 Å (180°) and 5.11 Å (180°), all parallel.", "This is the lowest state found from 21 collinear starts. The list's distances and energies, per magnetic atom, are from rougher runs with fewer k-points, on the structure relaxed from parallel spins. With the two compared states relaxed and with the full k-points, this state lies 13.2 meV per magnetic atom below parallel spins. The list leaves out further states, from −1.3 up. The atoms that count as magnetic here are 3/5 of the Ag.", "Without a U, the gap in r²SCAN of a compound with moments on an open d shell can be several times too narrow."]}}